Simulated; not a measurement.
{"formula": "LiSrLa3MnO8", "space_group": "Amm2", "property": "refractive index and optical absorption", "method": {"name": "r²SCAN+U by independent particles, moved to HSE06's gap, without excitons, local fields, phonons or spin–orbit coupling", "program": "dft", "known_error": "We have no test on magnets, and in our tests on 54 other crystals with direct gaps over 1.2 eV, it missed the refractive index measured below the gap by 3% on average."}, "notes": ["In a magnet one shift for all transitions is crude, and those within an ion's own shell, which colour many such crystals, are missing. r²SCAN+U misplaces the f levels of La, so the transitions from or to them are unreliable.", "The onsets share the error of HSE06's gap. In our tests on 44 magnetic insulators of 3d metals, HSE06 missed the measured gap, mostly an edge of absorption, by 0.7 eV on average, and was usually too wide.", "The remaining notes are on the crystal's structure and ground state.", "In our tests on oxides, the gap in r²SCAN with a U missed measured ones by 0.5 eV on average, and was about as often too wide as too narrow.", "r²SCAN+U can choose the wrong magnetic order, or give one to a crystal that really has none."], "caution": "Some of these results are doubtful; see the notes after them.", "structure": {"cell": {"a": 5.389, "b": 5.373, "c": 12.629}, "sites": [["Li", "2a", 0, 0, 0], ["Sr", "2b", 0.5, 0, 0.1306], ["La", "2a", 0, 0, 0.3502], ["La", "2a", 0, 0, 0.6263], ["La", "2b", 0.5, 0, 0.8563], ["Mn", "2b", 0.5, 0, 0.4903], ["O", "2a", 0, 0, 0.1697], ["O", "2a", 0, 0, 0.8071], ["O", "2b", 0.5, 0, 0.3326], ["O", "2b", 0.5, 0, 0.6507], ["O", "8f", 0.257, 0.2443, 0.4868]], "relaxed_in": "r²SCAN+U (U = 1.7 eV on Mn)", "starting_structure": "a calculated one from the Materials Project"}, "values": {"refractive_index_at_long_wavelengths": 2.12, "electronic_permittivity": 4.48, "refractive_index_at_589_nm": 2.17, "refractive_index_at_589_nm_by_polarisation": {"along a": 2.15, "along b": 2.15, "along c": 2.23}, "birefringence_at_long_wavelengths": 0.068, "birefringence_at_589_nm": 0.078, "abbe_number": 26, "onset_of_direct_absorption_at_1_per_μm_eV": 3.79, "onset_above_band_gap_eV": 0.19, "onset_of_direct_absorption_at_10_per_μm_eV": 4.65, "direct_absorption_at_589_nm_per_μm": 0, "efficiency_of_an_ideal_solar_cell_0.5_μm_thick_by_direct_absorption_percent": 0.4}, "ground_state": {"method": "r²SCAN+U", "program": "dft", "energy_above_hull_meV_per_atom": 5, "magnetic_order": "antiferromagnetic"}, "notes_on_the_results": {"notes": ["Every transition is moved up by 1.17 eV, which makes the least direct gap 3.61 eV, as in HSE06. That is also its band gap.", "The transition across r²SCAN+U's least direct gap is forbidden or nearly so: its Kane energy 2|p|²/m is under 0.01 eV. The first transition at that point whose mean Kane energy is 1 eV or more lies 1.59 eV higher.", "Some polarisation reaches 1 per μm at 3.72 eV, and at 3.92 eV all of them do, a spread of 0.20 eV. By axis, it is first reached at 3.92 eV along a, 3.89 eV along b and 3.72 eV along c.", "Up to 11 eV, the mean ε₂, smoothed by 0.1 eV, has peaks of 0.92 at 4.2 eV, 2.9 at 5.3 eV, 5.9 at 6.8 eV and 5.9 at 9.6 eV.", "The order of its spins splits polarisations that the given structure makes alike, so the spread of the onsets is unsure, and the birefringence may owe something to that order.", "The remaining notes are on the crystal's structure and ground state.", "The crystal lies 5 meV per atom above another structure of this formula, one from the Materials Project in space group Cmcm."]}, "run_times": {"this_property": ["HSE06 single point with band energies (28 atoms, 18 k-points, bands at 4 k-points, spin-polarised): 4.1 min on 16 vCPUs (AMD EPYC).", "r²SCAN+U single point with independent-particle optics (28 atoms, 150 k-points, 282 bands, k·p interpolation between the k-points, spin-polarised): 5.2 min on 16 vCPUs (Intel Xeon).", "r²SCAN+U single point with independent-particle optics (28 atoms, 150 k-points, 1 k-point for the optics, 132 empty bands, spin-polarised): 2.3 min on 16 vCPUs (AMD EPYC).", "Together these used 3.1 vCPU-hours."]}}